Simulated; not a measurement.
{"series": "Crystals in Pnma with 4 Ni, 4 Ti and 4 X in the primitive cell: Hall coefficients", "what_changes": "the element X, and at times its site or the structure's type", "about": "These values are gathered from the members' own records, and the series may have further members that aren't given here. A pair of members is compared in the methods that have both. The methods disagree on it if two put it in opposite orders, each by more than any stated margin, and it's otherwise too close to tell if one is within that margin. Signs are counted likewise. A percentage is null where the mean size is within the margin. Agreement between methods doesn't show that they're right.", "quantities": [{"quantity": "the mean weak-field Hall coefficient at 295 K, for equal mean free paths, in 1e-10 m³/C", "methods_and_checks": ["Plane-wave PAW DFT, on perfect crystals at zero pressure, some of which may really be disordered, or stable only at another pressure or temperature. The main method is r²SCAN. Every method takes the main one's 0 K lattice. The transport is semiclassical, and the scattering isn't calculated: all states are assumed to have equal paths. The mean is a third of the Hall tensor's trace, and is negative for electrons. Our Hall coefficients missed their lab check, which was fixed beforehand for equal paths. In 15 nonmagnetic compounds at room temperature, two of them silicides and none an aluminide, the main method's differed from the measured ones by a median 59%, with one sign wrong, and 5 of 14 elements' signs were wrong too. For equal times the compounds' differed by 57%, with no sign wrong. With the phonons' own scattering they differed by 39%, with no sign wrong, in the 14 that gave a value. Most of the measurements are of films or were read off figures, and three doubtful ones were left out. Other studies of three of our worst misses, which we looked for only afterwards, differ from those used by up to tenfold and lie nearer to ours, so these figures may overstate our errors up to twofold."], "members": [{"member": "TiNiSi (Pnma)", "note": "In r²SCAN its bands' parts of the mean Hall coefficient for equal paths nearly cancel, so unequal scattering could change even its sign.", "r²SCAN": -16.4, "PBEsol": -16.8, "LAK": -17.9, "HSE06": -15.5}, {"member": "TiNiGe (Pnma)", "note": "In HSE06 its Fermi surface is small, so a slight shift of its bands or slight doping could change these values greatly. In r²SCAN its bands' parts of the mean Hall coefficient for equal paths nearly cancel, so unequal scattering could change even its sign. In r²SCAN its ρλ differs 2.3-fold between directions, so a polycrystal's Hall coefficient can lie far from this mean.", "r²SCAN": -9.41, "PBEsol": -9.7, "LAK": -10.0, "HSE06": -27.0, "r²SCAN with spin–orbit coupling": -9.15}, {"member": "TiNiAs (Pnma)", "note": "In HSE06 the program warned of a possible lower state, with a gap or unpaired spins, though true metals can get that warning too. None was searched for. For a field along at least one axis, the Hall coefficient's sign depends on the scattering. In r²SCAN its bands' parts of the mean Hall coefficient for equal paths nearly cancel, so unequal scattering could change even its sign.", "r²SCAN": 1.07, "PBEsol": 0.461, "LAK": 1.61, "HSE06": 3.5, "r²SCAN with spin–orbit coupling": 1.14}], "agreement": {"margin": 0.05, "all methods": {"on_each_member's_sign": {"agree": 3, "disagree": 0}, "on_each_pair's_order": {"agree": 2, "disagree": 1}}, "PBEsol against r²SCAN": {"on_each_member's_sign": {"agree": 3, "disagree": 0}, "on_each_pair's_order": {"agree": 3, "disagree": 0}, "mean_difference": -0.433, "mean_absolute_difference_as_percent_of_the_mean_size": 4.8, "mean_absolute_difference_in_changes_between_members_as_percent_of_their_mean_size": 1.8}, "LAK against r²SCAN": {"on_each_member's_sign": {"agree": 3, "disagree": 0}, "on_each_pair's_order": {"agree": 3, "disagree": 0}, "mean_difference": -0.517, "mean_absolute_difference_as_percent_of_the_mean_size": 9.8, "mean_absolute_difference_in_changes_between_members_as_percent_of_their_mean_size": 11.7}, "HSE06 against r²SCAN": {"on_each_member's_sign": {"agree": 3, "disagree": 0}, "on_each_pair's_order": {"agree": 2, "disagree": 1}, "mean_difference": -4.75, "mean_absolute_difference_as_percent_of_the_mean_size": 77.8, "mean_absolute_difference_in_changes_between_members_as_percent_of_their_mean_size": 114.6}, "r²SCAN with spin–orbit coupling against r²SCAN": {"on_each_member's_sign": {"agree": 2, "disagree": 0}, "on_each_pair's_order": {"agree": 1, "disagree": 0}, "mean_difference": 0.165, "mean_absolute_difference_as_percent_of_the_mean_size": 3.1, "mean_absolute_difference_in_changes_between_members_as_percent_of_their_mean_size": 1.8}}}, {"quantity": "the mean weak-field Hall coefficient at 295 K, for equal relaxation times, in 1e-10 m³/C", "methods_and_checks": ["Plane-wave PAW DFT, on perfect crystals at zero pressure, some of which may really be disordered, or stable only at another pressure or temperature. The main method is r²SCAN. Every method takes the main one's 0 K lattice. The transport is semiclassical, and the scattering isn't calculated: all states are assumed to have equal times. The mean is a third of the Hall tensor's trace, and is negative for electrons. Our Hall coefficients missed their lab check, which was fixed beforehand for equal paths. In 15 nonmagnetic compounds at room temperature, two of them silicides and none an aluminide, the main method's differed from the measured ones by a median 59%, with one sign wrong, and 5 of 14 elements' signs were wrong too. For equal times the compounds' differed by 57%, with no sign wrong. With the phonons' own scattering they differed by 39%, with no sign wrong, in the 14 that gave a value. Most of the measurements are of films or were read off figures, and three doubtful ones were left out. Other studies of three of our worst misses, which we looked for only afterwards, differ from those used by up to tenfold and lie nearer to ours, so these figures may overstate our errors up to twofold."], "members": [{"member": "TiNiSi (Pnma)", "note": "In r²SCAN its bands' parts of the mean Hall coefficient for equal paths nearly cancel, so unequal scattering could change even its sign.", "r²SCAN": -36.9, "PBEsol": -24.5, "LAK": -38.5, "HSE06": -49.4}, {"member": "TiNiGe (Pnma)", "note": "In HSE06 its Fermi surface is small, so a slight shift of its bands or slight doping could change these values greatly. In r²SCAN its bands' parts of the mean Hall coefficient for equal paths nearly cancel, so unequal scattering could change even its sign. In r²SCAN its ρλ differs 2.3-fold between directions, so a polycrystal's Hall coefficient can lie far from this mean.", "r²SCAN": -18.3, "PBEsol": -17.6, "LAK": -22.6, "HSE06": -39.5, "r²SCAN with spin–orbit coupling": -15.3}, {"member": "TiNiAs (Pnma)", "note": "In HSE06 the program warned of a possible lower state, with a gap or unpaired spins, though true metals can get that warning too. None was searched for. For a field along at least one axis, the Hall coefficient's sign depends on the scattering. In r²SCAN its bands' parts of the mean Hall coefficient for equal paths nearly cancel, so unequal scattering could change even its sign.", "r²SCAN": 1.28, "PBEsol": -0.247, "LAK": 2.48, "HSE06": 5.34, "r²SCAN with spin–orbit coupling": 1.6}], "agreement": {"margin": 0.05, "all methods": {"on_each_member's_sign": {"agree": 2, "disagree": 1}, "on_each_pair's_order": {"agree": 3, "disagree": 0}}, "PBEsol against r²SCAN": {"on_each_member's_sign": {"agree": 2, "disagree": 1}, "on_each_pair's_order": {"agree": 3, "disagree": 0}, "mean_difference": 3.86, "mean_absolute_difference_as_percent_of_the_mean_size": 25.9, "mean_absolute_difference_in_changes_between_members_as_percent_of_their_mean_size": 36.5}, "LAK against r²SCAN": {"on_each_member's_sign": {"agree": 3, "disagree": 0}, "on_each_pair's_order": {"agree": 3, "disagree": 0}, "mean_difference": -1.57, "mean_absolute_difference_as_percent_of_the_mean_size": 12.6, "mean_absolute_difference_in_changes_between_members_as_percent_of_their_mean_size": 14.4}, "HSE06 against r²SCAN": {"on_each_member's_sign": {"agree": 3, "disagree": 0}, "on_each_pair's_order": {"agree": 3, "disagree": 0}, "mean_difference": -9.88, "mean_absolute_difference_as_percent_of_the_mean_size": 66.9, "mean_absolute_difference_in_changes_between_members_as_percent_of_their_mean_size": 66.2}, "r²SCAN with spin–orbit coupling against r²SCAN": {"on_each_member's_sign": {"agree": 2, "disagree": 0}, "on_each_pair's_order": {"agree": 1, "disagree": 0}, "mean_difference": 1.66, "mean_absolute_difference_as_percent_of_the_mean_size": 17.0, "mean_absolute_difference_in_changes_between_members_as_percent_of_their_mean_size": 13.7}}}, {"quantity": "the transverse magnetoresistance at 295 K, in 10 T and for a path of 10 nm, in %", "methods_and_checks": ["Plane-wave PAW DFT, on perfect crystals at zero pressure, some of which may really be disordered, or stable only at another pressure or temperature. The main method is r²SCAN. Every method takes the main one's 0 K lattice. The transport is semiclassical, and the scattering isn't calculated: all states are assumed to have equal paths. It's a mean over three axes at right angles, and has no lab check."], "members": [{"member": "TiNiSi (Pnma)", "r²SCAN": 3.5, "PBEsol": 3.9, "LAK": 3.7, "HSE06": 4.7}, {"member": "TiNiGe (Pnma)", "note": "In HSE06 its Fermi surface is small, so a slight shift of its bands or slight doping could change these values greatly.", "r²SCAN": 3.1, "PBEsol": 3.2, "LAK": 3.3, "HSE06": 4.6, "r²SCAN with spin–orbit coupling": 4.5}, {"member": "TiNiAs (Pnma)", "note": "In HSE06 the program warned of a possible lower state, with a gap or unpaired spins, though true metals can get that warning too. None was searched for.", "r²SCAN": 2.6, "PBEsol": 2.7, "LAK": 2.4, "HSE06": 2.4, "r²SCAN with spin–orbit coupling": 3.2}], "agreement": {"margin": 0.01, "all methods": {"on_each_member's_sign": {"agree": 3, "disagree": 0}, "on_each_pair's_order": {"agree": 3, "disagree": 0}}, "PBEsol against r²SCAN": {"on_each_member's_sign": {"agree": 3, "disagree": 0}, "on_each_pair's_order": {"agree": 3, "disagree": 0}, "mean_difference": 0.2, "mean_absolute_difference_as_percent_of_the_mean_size": 6.5, "mean_absolute_difference_in_changes_between_members_as_percent_of_their_mean_size": 33.3}, "LAK against r²SCAN": {"on_each_member's_sign": {"agree": 3, "disagree": 0}, "on_each_pair's_order": {"agree": 3, "disagree": 0}, "mean_difference": 0.0667, "mean_absolute_difference_as_percent_of_the_mean_size": 6.5, "mean_absolute_difference_in_changes_between_members_as_percent_of_their_mean_size": 44.4}, "HSE06 against r²SCAN": {"on_each_member's_sign": {"agree": 3, "disagree": 0}, "on_each_pair's_order": {"agree": 3, "disagree": 0}, "mean_difference": 0.833, "mean_absolute_difference_as_percent_of_the_mean_size": 31.5, "mean_absolute_difference_in_changes_between_members_as_percent_of_their_mean_size": 188.9}, "r²SCAN with spin–orbit coupling against r²SCAN": {"on_each_member's_sign": {"agree": 2, "disagree": 0}, "on_each_pair's_order": {"agree": 1, "disagree": 0}, "mean_difference": 1.0, "mean_absolute_difference_as_percent_of_the_mean_size": 35.1, "mean_absolute_difference_in_changes_between_members_as_percent_of_their_mean_size": 160.0}}}]}